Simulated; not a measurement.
{"formula": "AcCoOsO6", "space_group": "P312", "property": "a calculation that gave no result", "of": {"calculation": "magnetocrystalline anisotropy", "settings": {"functional": "r2SCAN", "self-consistent": false}}, "method": {"name": "magnetocrystalline anisotropy, for the crystal as relaxed in r²SCAN+U (U = 2.3 eV on Co)", "program": "dft"}, "notes": ["The remaining notes are on the crystal's structure and ground state.", "The magnetic orders were compared without spin–orbit coupling, which is strong on Os, and can change which is lowest.", "r²SCAN+U can choose the wrong magnetic order, or give one to a crystal that really has none."], "caution": "The crystal's structure or ground state is in some doubt; see the notes after the results.", "structure": {"cell": {"a": 5.087, "c": 5.342}, "sites": [["Co", "1a", 0, 0, 0], ["Ac", "1d", "1/3", "2/3", 0.5], ["Os", "1e", "2/3", "1/3", 0], ["O", "6l", 0.3313, 0.0472, 0.8006]], "relaxed_in": "r²SCAN+U (U = 2.3 eV on Co)", "starting_structure": "a calculated one from the Alexandria database"}, "ground_state": {"method": "r²SCAN+U", "program": "dft", "energy_above_hull_meV_per_atom": 52, "magnetic_order": "ferromagnetic", "kind_of_order_is_decided_in_this_method": false}, "notes_on_the_results": {"notes": ["The anisotropy is not settled, since the spins' response to spin–orbit coupling could not be solved.", "The remaining notes are on the crystal's structure and ground state.", "The magnetic order is undecided, since a further order might lie lower by a rougher run, and the search that included it couldn't be completed.", "A distortion to a lower symmetry strains the crystal by up to 1.7% and shifts atoms by up to 0.04 Å, which is averaged out in the structure that is given.", "The crystal comes out as a metal with its U, which suits insulators: a U favours moments, and an order of charges or orbitals that would open a gap can be missed."]}, "run_times": {"this_calculation": ["r²SCAN single point with force-theorem magnetic anisotropy, stopped by an error (9 atoms, 300 k-points, spin-polarised): 92 s on 16 vCPUs (Intel Xeon)."]}}